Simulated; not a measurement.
{"formula": "K3P11", "space_group": "Pbcn", "property": "spin–orbit splittings at the band edges", "method": {"name": "r²SCAN with spin–orbit coupling", "program": "dft", "known_error": "In our tests on 11 semiconductors with no atom heavier than tellurium, r²SCAN's split-off energies were typically 5% under the measured ones (in Carrier and Wei, arXiv:cond-mat/0403409), while its gaps are usually too narrow, and its spin splittings have had only one test against measurement (Sakano et al., arXiv:1205.3005)."}, "notes": ["The bands, and so the gap, were made self-consistent with spin–orbit coupling, with no atom moved.", "The crystal has an inversion, which with time reversal keeps every level twofold, so no band's spins are split.", "Coordinates of k are in the reciprocal axes of the conventional cell.", "The remaining notes are on the crystal's structure and ground state.", "The gap in r²SCAN+rVV10 is typically 20 to 30% too narrow, by our tests."], "values": {"r²SCAN_gap_without_the_coupling_eV": 2.02, "r²SCAN_gap_with_the_coupling_eV": 2.02, "valence_top_at": "near k = (0.02, 0.08, 0.4)", "conduction_bottom_at": "Γ", "valence_spin_splitting_meV": 0, "valence_spin_splitting_coefficient_α_eV_Å": 0, "conduction_spin_splitting_meV": 0, "conduction_spin_splitting_coefficient_α_eV_Å": 0}, "structure": {"cell": {"a": 10.408, "b": 13.93, "c": 10.249}, "sites": [["K", "4c", 0, 0.2047, 0.25], ["K", "8d", 0.2298, 0.4877, 0.0791], ["P", "4c", 0, 0.9705, 0.25], ["P", "8d", 0.0174, 0.3491, 0.5004], ["P", "8d", 0.0802, 0.1326, 0.8865], ["P", "8d", 0.0822, 0.3783, 0.8187], ["P", "8d", 0.0965, 0.2132, 0.5627], ["P", "8d", 0.1825, 0.2409, 0.7606]], "relaxed_in": "r²SCAN+rVV10", "starting_structure": "a calculated one from the Materials Project"}, "ground_state": {"method": "r²SCAN+rVV10", "program": "dft", "energy_above_hull_meV_per_atom": 0, "magnetic_order": "none"}, "notes_on_the_results": {"notes": ["Without the coupling, neither edge is a threefold level that lies clear of the other bands, so no split-off energy is given."]}, "run_times": {"this_property": ["r²SCAN single point, 2 runs (56 atoms): 12 s (8 k-points) and 14 s (36 k-points) on 16 vCPUs (AMD EPYC).", "r²SCAN single point with band energies, 3 runs (56 atoms, 8 k-points): from 14 s (bands at 7 k-points) to 45 s (bands at 33 k-points) on 16 vCPUs (AMD EPYC), summing to 83 s.", "r²SCAN+SOC single point with band energies (56 atoms, 8 k-points, with a search for the band edges over many further k-points): 76 s on 16 vCPUs (AMD EPYC).", "Together these used 49 vCPU-minutes."]}}